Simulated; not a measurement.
{"formula": "Ba2Mg3Ag", "space_group": "R-3m", "property": "optical response and colour of a metal", "method": {"name": "r²SCAN", "program": "dft", "known_error": "In our tests on 21 metals, its reflectance near 633 nm missed the measured one by 4 percentage points in the median, but by 19 to 28 in copper, TiN and AuAl₂, and in an earlier test by 38 in VN."}, "notes": ["The spectrum is that of independent particles, without local fields or spin–orbit coupling. The free electrons' damping isn't calculated, but taken as 0.1 eV. The transitions between bands are smeared by 0.1 eV, and their lifetimes, which would smooth peaks and dips, are left out.", "A reflectance is a flat surface's at normal incidence, and the colour is that of its mirror reflection in daylight. They and ε are means over polarisations. The film is free-standing and has that mean ε, and the sunlight is AM1.5G. The sphere is far smaller than the wavelength, and a value for a range is a mean over photon energy.", "The lowest plasmon is taken as the first energy at which ε₁ rises through zero with an ε₂ under 2, or under 5 if that zero is sharp. The strongest peak of energy loss can lie far higher. Over 8 eV ε₁ often grazes zero, so the plasmon can be many eV wide, and another zero could have counted. Its energy hasn't been tested against measurement."], "values": {"unscreened_plasma_energy_of_free_electrons_eV": 3.39, "least_unscreened_plasma_energy_over_polarisations_eV": 3.29, "polarisation_of_plasmon_and_onset": "none, as they are those of the mean ε", "lowest_plasmon_eV": 8.33, "interband_onset_eV": null, "reflectance_percent": {"450 nm": 54, "550 nm": 70, "633 nm": 72, "650 nm": 72}, "permittivity_at_633_nm": {"ε1": -13, "ε2": 11}, "interband_ε2": {"0.5 eV": 65, "0.75 eV": 44, "1 eV": 38, "1.25 eV": 23, "1.5 eV": 21, "2 eV": 10, "3 eV": 5.2, "5 eV": 2.7}, "plasmonic_quality_−ε1/ε2_at_633_nm": 1.1, "colour_CIELAB": {"L*": 87, "a*": -2, "b*": 12, "C*": 12}, "sunlight_absorbed_by_an_opaque_piece_percent": 32, "daylight_through_a_10_nm_film_percent": 41, "width_of_hyperbolic_range_eV": 0.0, "absorption_of_a_small_sphere_in_water_um2_per_um3": {"400 to 700 nm": 34, "700 to 1350 nm": 5.2}, "mean_interband_ε2_from_800_to_2500_nm": 36}, "structure": {"cell": {"a": 6.361, "c": 16.291}, "sites": [["Ba", "6c", 0, 0, 0.3729], ["Mg", "9d", 0.5, 0, 0.5], ["Ag", "3a", 0, 0, 0]], "relaxed_in": "r²SCAN", "starting_structure": "a calculated one from the Alexandria database"}, "ground_state": {"method": "r²SCAN", "program": "dft", "energy_above_hull_meV_per_atom": 64, "magnetic_order": "none"}, "notes_on_the_results": {"notes": ["The free electrons' plasma energy is 3.39 eV (3.3 across c and 3.6 along c). With the transitions between bands, the lowest plasmon lies at 8.33 eV, where the mean ε₁ rises through zero and ε₂, with the free electrons' part, is 0.56.", "The mean ε₂ of the transitions between bands is already over 1 at 0.3 eV, the lowest energy that is looked at, so no onset is given. A clear window, in which it stays under 1 just above the plasmon, is looked for only where the plasmon lies under 5 eV.", "At 633 nm, depending on the polarisation, it reflects 73% across c and 70% along c, a contrast of 3 points.", "The absorption of a small sphere of it in water has no strong, clear peak between 0.5 and 5 eV, but rises to 174 μm² per μm³ by 5 eV. The sphere's plasmon needs ε₁ near −3.5 and a small ε₂."]}, "run_times": {"this_property": ["r²SCAN single point with independent-particle optics (6 atoms, 7×7×7 k-mesh, 101 bands, k·p interpolation between the k-points): 58 s on 4 vCPUs (AMD EPYC)."]}}